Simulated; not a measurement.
{"formula": "V2CoAl", "space_group": "I4/mmm", "property": "electric field gradients and quadrupole couplings", "method": {"name": "r²SCAN", "program": "dft", "known_error": "In our tests on 74 crystals, none a known magnet or with a U, 83 quadrupole couplings lay typically 10% from the measured ones, but small ones can be far off, and in four salts with nearly degenerate d orbitals Fe's Mössbauer splittings were mostly 1.6 to 3 times too large."}, "notes": ["The gradients are for atoms at rest. Vzz is the tensor's principal value of largest size. A coupling is the size of eQVzz/h, for the isotope's tabulated quadrupole moment Q (Stone, IAEA, INDC(NDS)-0833, 2021). A site's number counts its element's sites in the structure's order.", "The gradients are those of the magnetic state, whose order, uneven filling of the orbitals or slight distortion can give a site a gradient or an asymmetry that the structure's symmetry forbids. Where it makes a site's atoms differ, the largest is given. An NQR line leaves out the hyperfine field of that order, which would split it.", "The remaining notes are on the crystal's structure and ground state.", "r²SCAN puts the magnetic metals Cr, Fe and Co too low in energy beside many of their compounds, so one that has been made can seem unstable, most of all where that element is among its competing phases.", "r²SCAN can give a metal moments that are too large, or that the real one lacks, and can choose the wrong order."], "caution": "Some of these results are doubtful; see the notes after them.", "structure": {"cell": {"a": 4.059, "c": 12.262}, "sites": [["V", "4c", 0, 0.5, 0], ["V", "4e", 0, 0, 0.1284], ["Co", "4d", 0, 0.5, 0.25], ["Al", "4e", 0, 0, 0.3597]], "relaxed_in": "r²SCAN", "starting_structure": "a calculated one from the Alexandria database"}, "values": {"sites": {"V1": {"Vzz_1e21_V_per_m2": -6.11, "asymmetry": 0.14, "isotope": "51V", "quadrupole_coupling_size_MHz": 7.68, "highest_NQR_line_MHz": 1.64}, "V2": {"Vzz_1e21_V_per_m2": -1.24, "asymmetry": 0.0, "isotope": "51V", "quadrupole_coupling_size_MHz": 1.56, "highest_NQR_line_MHz": 0.335}, "Co": {"Vzz_1e21_V_per_m2": 1.45, "asymmetry": 0.0, "isotope": "59Co", "quadrupole_coupling_size_MHz": 14.7, "highest_NQR_line_MHz": 3.15}, "Al": {"Vzz_1e21_V_per_m2": 0.36, "asymmetry": 0.0, "Vzz_axis": "along c", "isotope": "27Al", "quadrupole_coupling_size_MHz": 1.29, "highest_NQR_line_MHz": 0.387}}}, "ground_state": {"method": "r²SCAN", "program": "dft", "energy_above_hull_meV_per_atom": 55, "magnetic_order": "ferromagnetic"}, "notes_on_the_results": {"notes": ["By Löwdin's projections, Al's p orbital along the axis of Vzz holds 0.90 electrons, and the two across it 0.95 each on average. These counts move charge from anions to cations, so they compare only between sites with like neighbours, and to about 0.03 electron. In our tests an imbalance of under 0.2 electron followed the gradient poorly.", "At V1, V2 and Co, a coarser mesh of k-points may change the gradient by up to a quarter, or by 0.04 × 10²¹ V/m² where it is small."]}, "run_times": {"this_property": ["r²SCAN single point with electric field gradients, 2 runs (8 atoms, spin-polarised): 63 s (1,944 k-points) and 2.3 min (4,000 k-points) on 16 vCPUs (Intel Xeon).", "r²SCAN single point (8 atoms, 864 k-points, spin-polarised): 2.0 min on 4 vCPUs (Intel Xeon).", "Together these used 61 vCPU-minutes."]}}